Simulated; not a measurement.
{"formula": "C5H3BrO2", "space_group": "Pna2_1", "property": "electric field gradients and quadrupole couplings", "method": {"name": "r²SCAN+rVV10", "program": "dft", "known_error": "In our tests on 74 crystals, 83 quadrupole couplings of various elements lay typically 10% from the measured ones, and within 25% four times in five, though small ones can be far off."}, "notes": ["The gradients are for atoms at rest. Vzz is the tensor's principal value of largest size. A coupling is the size of eQVzz/h, for the isotope's tabulated quadrupole moment Q (Stone, IAEA, INDC(NDS)-0833, 2021). A site's number counts its element's sites in the structure's order.", "Our tests had no ²H. Where water or a CH₃, NH₃ or NH₄ group turns, a measured coupling is an average, and can be far smaller.", "The remaining notes are on the crystal's structure and ground state.", "In a crystal of molecules, the gap in r²SCAN+rVV10 was typically 35 to 45% narrower than by G₀W₀ in our tests."], "structure": {"cell": {"a": 10.482, "b": 12.927, "c": 3.88}, "sites": [["C", "4a", 0.0201, 0.1804, 0], ["C", "4a", 0.1025, 0.2624, 0.1135], ["C", "4a", 0.1594, 0.0649, 0.3058], ["C", "4a", 0.2078, 0.2445, 0.3088], ["C", "4a", 0.238, 0.1418, 0.4068], ["H", "4a", 0.1695, 0.9834, 0.3639], ["H", "4a", 0.1785, 0.6259, 0.0619], ["H", "4a", 0.2313, 0.8073, 0.8916], ["O", "4a", 0.0547, 0.0829, 0.1154], ["O", "4a", 0.074, 0.8138, 0.3182], ["Br", "4a", 0.0584, 0.3968, 0.9679]], "relaxed_in": "r²SCAN+rVV10", "starting_structure": "a measured one from the Crystallography Open Database"}, "values": {"sites": {"C1": {"Vzz_1e21_V_per_m2": -3.44, "asymmetry": 0.18}, "C2": {"Vzz_1e21_V_per_m2": 3.01, "asymmetry": 0.64}, "C3": {"Vzz_1e21_V_per_m2": -4.41, "asymmetry": 0.09}, "C4": {"Vzz_1e21_V_per_m2": 4.07, "asymmetry": 0.17}, "C5": {"Vzz_1e21_V_per_m2": 2.0, "asymmetry": 0.4}, "H1": {"Vzz_1e21_V_per_m2": 2.74, "asymmetry": 0.09, "isotope": "2H", "quadrupole_coupling_size_MHz": 0.189, "highest_NQR_line_MHz": 0.146}, "H2": {"Vzz_1e21_V_per_m2": 2.87, "asymmetry": 0.07, "isotope": "2H", "quadrupole_coupling_size_MHz": 0.199, "highest_NQR_line_MHz": 0.152}, "H3": {"Vzz_1e21_V_per_m2": 2.81, "asymmetry": 0.03, "isotope": "2H", "quadrupole_coupling_size_MHz": 0.194, "highest_NQR_line_MHz": 0.147}, "O1": {"Vzz_1e21_V_per_m2": 14.4, "asymmetry": 0.13, "isotope": "17O", "quadrupole_coupling_size_MHz": 8.93, "highest_NQR_line_MHz": 2.67}, "O2": {"Vzz_1e21_V_per_m2": -13.6, "asymmetry": 0.27, "isotope": "17O", "quadrupole_coupling_size_MHz": 8.4, "highest_NQR_line_MHz": 2.49}, "Br": {"Vzz_1e21_V_per_m2": 76.6, "asymmetry": 0.11, "Vzz_axis": "towards a neighbouring C", "isotope": "79Br", "quadrupole_coupling_size_MHz": 572, "highest_NQR_line_MHz": 286}}}, "ground_state": {"method": "r²SCAN+rVV10", "program": "dft", "energy_above_hull_meV_per_atom": 316, "magnetic_order": "none"}, "notes_on_the_results": {"notes": ["Among the atoms of Br, Vzz lies along 4 different directions.", "By Löwdin's projections, Br's p orbital along the axis of Vzz holds 1.18 electrons, and the two across it 1.93 each on average. These counts move charge from anions to cations, so they compare only between sites with like neighbours, and to about 0.03 electron. In our tests such counts followed large changes of a gradient, but not always those of about 10%."]}, "run_times": {"this_property": ["r²SCAN+rVV10 single point with electric field gradients (44 atoms, 84 k-points): 26 s on 16 vCPUs (Intel Xeon).", "r²SCAN+rVV10 single point (44 atoms, 84 k-points): 40 s on 16 vCPUs (Intel Xeon).", "Together these used 18 vCPU-minutes."]}}